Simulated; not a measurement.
{"subject": "A step of wet etching: the Si–Si bond of Si(SiH₃)F₂–SiH₃, attacked in water by HF, with 6 further water molecules", "context": "The cluster is a free molecule that stands for one site of silicon, with no lattice to hold it. The etchant is met in dilute HF. Clusters and etchants are crossed systematically, so this needn't be a workable etch, and one step's rate isn't a film's etch rate.", "cluster_smiles": "F[Si:1](F)([SiH3])[SiH3:2]", "etchant_smiles": "[FH:3]", "numbered_atoms": "1 is the centre, 2 leaves it, and 3 or an atom like it attacks. Protons on N, O, S and halogens are free to move, so the names are of the starting forms.", "total_charge": 0, "method": {"search": "A learned potential (OrbMol-v2), with a correction for the solvent that we fitted to DFT, searched at random for the complexes, intermediates and saddles, with protons passing directly or by way of the other molecules. It kept only paths on which the named etchant breaks the named bond, though a water may bind the centre too, and which leave the cluster's other bonds whole. So an attack by another of the molecules, on another bond or on a capping group may be faster. Most of that search ran on a quicker network that we taught to copy the potential, which then refined the lowest. All structures are closed shells, so no path by way of radicals, or of the solid's own electrons and holes, was searched.", "structures_and_vibrations": "B3LYP-D4 in PySCF, in a C-PCM continuum of water with SMD's radii (but at least 2 Å for metals), then converged the lowest candidates, followed each saddle downhill to both its ends by relaxations in short steps, and gave the vibrations, by differences of its forces. Its basis is def2-SVP on H to F, and def2-TZVP on heavier atoms without the main groups' f functions, with diffuse functions on N, chalcogens and halogens. Every structure, vibration and energy here is from DFT or beyond. ", "energies": "Final energies are single points by PySCF, in the def2-TZVPD basis with density fitting, in SMD's continuum of water at 25 °C, with SMD18's radii for Br and I and at least 2 Å for each metal. Elements past Kr have def2's scalar-relativistic core potentials, and there is no other relativity, no spin–orbit coupling and no counterpoise correction. The second continuum is C-PCM, with 1.2 times the van der Waals radii (1.32 Å for H, and at least 2.4 Å for metals) and no surface tensions. The values in a vacuum are on the same structures. There most ions with two or more negative charges don't bind their last electrons, which only the basis holds in. CCSD(T) is a composite estimate of its basis limit in a vacuum, with ωB97M-V's solvation energy added: Hartree–Fock in quadruple zeta, MP2's correlation extrapolated from triple and quadruple zeta (both by PySCF), and Psi4's DLPNO-CCSD(T) less its local MP2 in triple zeta, with its normal cut-offs, but for a tight one on pairs and looser ones on triples. The bases are jun-cc-pV(n+d)Z for H, B to F and Al to Cl, cc-pwCVnZ for the d block, and aug-cc-pwCVnZ less its highest diffuse shell for the heavier p block, with core potentials from Cu on. The d block's outer cores and the heavier p block's d shells are correlated, and other cores are frozen. On 14 small reactions of ours, the local approximation was 0.014 eV (0.6% of their mean size) from canonical CCSD(T) on average, and at most 0.04 eV (3%), and bound every complex a little too weakly.", "charges_and_bond_orders": "Charges, Wiberg's bond orders (both in intrinsic atomic orbitals) and frontier levels are ωB97M-V's in SMD. Atoms are numbered by their lines in that point's own structure, and angles are in degrees.", "free_energies": "A free energy adds to each method's energy the zero-point and thermal terms of a rigid rotor and harmonic oscillator, with Grimme's free-rotor entropy for soft modes, at 1 mol/L. Each state is the lowest arrangement that was found for it, with no symmetry number or entropy of conformers, so values are for one bond. Changes of conformer and of hydrogen bonds, the moves of protons away from an intermediate's centre or within the reactants' and products' complexes, and a metal's uptake of water are all taken to be fast.", "barriers_and_rates": "The barrier is the largest rise in free energy along the path, from the separate reactants, their complex, or any intermediate that is reached before that rise's top. B3LYP-D4, with estimated thermal terms, judges which minima off the path are so reached. But where such a minimum seemed deep enough to raise the barrier, and its way in lay within about 30 kJ/mol of that top, ωB97M-V at 25 °C settles it for all methods. Every method's barrier is along the path that is lowest by ωB97M-V, which needn't be its own lowest. Rates are Eyring's, with no tunnelling or recrossing. The continuum is that of pure water at 25 °C at every temperature, which is a rough stand-in for a hot or concentrated bath, and its own entropy is counted in the energy. Bringing molecules together costs a gas's entropy here, so a barrier from the separate reactants probably grows too fast with temperature, by roughly 15 kJ/mol in 100 K, and these rates give no reliable activation energy."}, "known_errors": "These calculations missed their check against measurements, in every method. On 31 measured rates of molecules in water, ωB97M-V's barriers are 13 kJ/mol (17%) off on average, which is over a hundredfold in rate. It orders 49 of 53 clearly different pairs of molecules' rates rightly, but its differences are about as far off as the measured ones are large. Against 19 etch rates of Si, Ge and their compounds, each taken as one site's barrier, it's 27 kJ/mol (30%) off, and orders only 16 of 21 clear pairs rightly, so it doesn't predict selectivities. Its 22 activation energies are 30 kJ/mol (51%) too low on average. No molecule tested an oxidation, fluoride's attack on Si, or any bond of Si or Ge but Si–O, and nothing tested HfO₂, ZrO₂, a low-k film or any III–V compound but AlN. For Si–Si and Si–H bonds, ωB97M-V's barriers are 4 kJ/mol (5%) off on average against five etch rates of silicon, in baths with no oxidant. In our own tests, three new searches in place of the one, with an earlier and less thorough way of following them up, moved 102 barriers by 4 kJ/mol (6%) on average, 13 of them by over 10, and by at most 26. Converging and vibrating the structures again in a triple-zeta basis on every atom moved 21 smaller cases' barriers by 1.2 kJ/mol (1.4%) on average, and by at most 4. The forces leave out the grid's response. Adding it, on a finer grid, moved 34 structures' free energies by 0.3 kJ/mol on average (0.4% of a typical barrier), and by at most 3.", "separate_reactants": {"about": "The zero of every level is the cluster alone at 1 mol/L, and the etchant together with its waters at 1 mol/L, each in the continuum.", "cluster": {"centre": "Si2", "centre's_charge": 1.17, "centre's_neighbours": [{"atoms": "Si2–Si5", "group": "SiH₃, which leaves", "length_ang": 2.356, "bond_order": 0.94, "charge": 0.35}, {"atoms": "Si2–F1", "group": "F", "length_ang": 1.63, "bond_order": 0.62, "charge": -0.58, "hydrogen_bonds_accepted": 0, "angle_from_the_leaving_atom": 108}, {"atoms": "Si2–F3", "group": "F", "length_ang": 1.63, "bond_order": 0.62, "charge": -0.58, "hydrogen_bonds_accepted": 0, "angle_from_the_leaving_atom": 108}, {"atoms": "Si2–Si4", "group": "SiH₃", "length_ang": 2.356, "bond_order": 0.94, "charge": 0.35, "angle_from_the_leaving_atom": 120}], "highest_filled_eV": -9.652, "lowest_empty_eV": 0.825}, "etchant_with_its_waters": {"molecules": "HF + 6 H₂O", "highest_filled_eV": -11.589}}, "mechanism": "associative: the centre takes a new group, and the bond breaks afterwards", "lowest_path_found": [{"point": "the reactants' complex", "molecules": "Si₃H₆F₂ + F⁻ + H₃O⁺ + 5 H₂O", "free_energy_at_25_C_kJ_per_mol": {"ωB97M-V": 24.1, "PBE0-D3(BJ)": 32.2, "r²SCAN-D4": 23.4, "LC-ωPBE-D3(BJ)": 28.3, "ωB97M-V in C-PCM": 40.7}, "energy_without_thermal_terms_by_ωB97M-V_kJ_per_mol": -38.8, "centre": "Si2", "centre's_charge": 1.16, "centre's_neighbours": [{"atoms": "Si2–Si5", "group": "SiH₃, which leaves", "length_ang": 2.346, "bond_order": 0.94, "charge": 0.35}, {"atoms": "Si2–F1", "group": "F", "length_ang": 1.634, "bond_order": 0.61, "charge": -0.59, "hydrogen_bonds_accepted": 0, "angle_from_the_leaving_atom": 111}, {"atoms": "Si2–F3", "group": "F", "length_ang": 1.655, "bond_order": 0.57, "charge": -0.61, "hydrogen_bonds_accepted": 0, "angle_from_the_leaving_atom": 104}, {"atoms": "Si2–Si4", "group": "SiH₃", "length_ang": 2.348, "bond_order": 0.94, "charge": 0.36, "angle_from_the_leaving_atom": 123}]}, {"point": "saddle 1", "what": "Between the two ends of its descents, Si2–F6 forms.", "unstable_mode_per_cm": "43i", "that_mode_mostly_changes": ["Si2–F6"], "free_energy_at_25_C_kJ_per_mol": {"ωB97M-V": 25.6, "PBE0-D3(BJ)": 34.3, "r²SCAN-D4": 25.4, "LC-ωPBE-D3(BJ)": 30.2, "ωB97M-V in C-PCM": 42.7}, "energy_without_thermal_terms_by_ωB97M-V_kJ_per_mol": -40.0, "centre": "Si2", "centre's_charge": 1.16, "centre's_neighbours": [{"atoms": "Si2–Si5", "group": "SiH₃, which leaves", "length_ang": 2.345, "bond_order": 0.94, "charge": 0.35}, {"atoms": "Si2–F1", "group": "F", "length_ang": 1.635, "bond_order": 0.61, "charge": -0.59, "hydrogen_bonds_accepted": 0, "angle_from_the_leaving_atom": 111}, {"atoms": "Si2–F3", "group": "F", "length_ang": 1.661, "bond_order": 0.56, "charge": -0.61, "hydrogen_bonds_accepted": 0, "angle_from_the_leaving_atom": 103}, {"atoms": "Si2–Si4", "group": "SiH₃", "length_ang": 2.345, "bond_order": 0.94, "charge": 0.35, "angle_from_the_leaving_atom": 124}, {"atoms": "Si2–F6", "group": "F", "length_ang": 2.374, "bond_order": 0.14, "charge": -0.62, "hydrogen_bonds_accepted": 3, "angle_from_the_leaving_atom": 79}]}, {"point": "intermediate 1", "what": "an adduct", "molecules": "Si₃H₆F₃⁻ + H₃O⁺ + 5 H₂O", "free_energy_at_25_C_kJ_per_mol": {"ωB97M-V": 4.6, "PBE0-D3(BJ)": 11.7, "r²SCAN-D4": 3.9, "LC-ωPBE-D3(BJ)": 9.7, "ωB97M-V in C-PCM": 18.7}, "energy_without_thermal_terms_by_ωB97M-V_kJ_per_mol": -63.5, "centre": "Si2", "centre's_charge": 1.19, "centre's_neighbours": [{"atoms": "Si2–Si5", "group": "SiH₃, which leaves", "length_ang": 2.352, "bond_order": 0.93, "charge": 0.33}, {"atoms": "Si2–F1", "group": "F", "length_ang": 1.765, "bond_order": 0.44, "charge": -0.63, "hydrogen_bonds_accepted": 1, "angle_from_the_leaving_atom": 94}, {"atoms": "Si2–F3", "group": "F", "length_ang": 1.791, "bond_order": 0.42, "charge": -0.63, "hydrogen_bonds_accepted": 1, "angle_from_the_leaving_atom": 89}, {"atoms": "Si2–Si4", "group": "SiH₃", "length_ang": 2.356, "bond_order": 0.92, "charge": 0.3, "angle_from_the_leaving_atom": 124}, {"atoms": "Si2–F6", "group": "F", "length_ang": 1.665, "bond_order": 0.57, "charge": -0.58, "hydrogen_bonds_accepted": 1, "angle_from_the_leaving_atom": 116}]}, {"point": "saddle 2", "what": "Between the two ends of its descents, Si2–Si5 breaks.", "unstable_mode_per_cm": "70i", "that_mode_mostly_changes": ["Si2–Si5"], "free_energy_at_25_C_kJ_per_mol": {"ωB97M-V": 73.7, "PBE0-D3(BJ)": 86.2, "r²SCAN-D4": 75.5, "LC-ωPBE-D3(BJ)": 97.8, "ωB97M-V in C-PCM": 88.0}, "energy_without_thermal_terms_by_ωB97M-V_kJ_per_mol": 8.8, "centre": "Si2", "centre's_charge": 1.6, "centre's_neighbours": [{"atoms": "Si2–Si5", "group": "SiH₃, which leaves", "length_ang": 3.424, "bond_order": 0.17, "charge": -0.27}, {"atoms": "Si2–F1", "group": "F", "length_ang": 1.631, "bond_order": 0.6, "charge": -0.6, "hydrogen_bonds_accepted": 0, "angle_from_the_leaving_atom": 177}, {"atoms": "Si2–F3", "group": "F", "length_ang": 1.615, "bond_order": 0.62, "charge": -0.58, "hydrogen_bonds_accepted": 0, "angle_from_the_leaving_atom": 83}, {"atoms": "Si2–Si4", "group": "SiH₃", "length_ang": 2.318, "bond_order": 0.94, "charge": 0.35, "angle_from_the_leaving_atom": 71}, {"atoms": "Si2–F6", "group": "F", "length_ang": 1.605, "bond_order": 0.63, "charge": -0.57, "hydrogen_bonds_accepted": 0, "angle_from_the_leaving_atom": 81}]}, {"point": "intermediate 2", "what": "an intermediate with the bond broken and a new group on the centre", "molecules": "Si₂H₃F₃ + SiH₃⁻ + H₃O⁺ + 5 H₂O", "free_energy_at_25_C_kJ_per_mol": {"ωB97M-V": 67.2, "PBE0-D3(BJ)": 80.6, "r²SCAN-D4": 67.9, "LC-ωPBE-D3(BJ)": 91.5, "ωB97M-V in C-PCM": 81.8}, "energy_without_thermal_terms_by_ωB97M-V_kJ_per_mol": 3.5, "centre": "Si2", "centre's_charge": 1.64, "centre's_neighbours": [{"atoms": "Si2–Si5", "group": "SiH₃, which leaves", "length_ang": 3.704, "bond_order": 0.07, "charge": -0.27}, {"atoms": "Si2–F1", "group": "F", "length_ang": 1.604, "bond_order": 0.64, "charge": -0.57, "hydrogen_bonds_accepted": 0, "angle_from_the_leaving_atom": 86}, {"atoms": "Si2–F3", "group": "F", "length_ang": 1.61, "bond_order": 0.63, "charge": -0.58, "hydrogen_bonds_accepted": 0, "angle_from_the_leaving_atom": 70}, {"atoms": "Si2–Si4", "group": "SiH₃", "length_ang": 2.325, "bond_order": 0.94, "charge": 0.34, "angle_from_the_leaving_atom": 68}, {"atoms": "Si2–F6", "group": "F", "length_ang": 1.616, "bond_order": 0.62, "charge": -0.58, "hydrogen_bonds_accepted": 0, "angle_from_the_leaving_atom": 169}]}, {"point": "saddle 3", "what": "Between the two ends of its descents, H21 moves from O7 to O9 and H25 moves from O9 to Si5.", "unstable_mode_per_cm": "650i", "that_mode_mostly_changes": ["O9–H21", "O7–H21"], "free_energy_at_25_C_kJ_per_mol": {"ωB97M-V": 54.1, "PBE0-D3(BJ)": 66.7, "r²SCAN-D4": 56.0, "LC-ωPBE-D3(BJ)": 76.4, "ωB97M-V in C-PCM": 66.2}, "energy_without_thermal_terms_by_ωB97M-V_kJ_per_mol": 2.4, "note": "By ωB97M-V, with the thermal terms, it lies under a neighbouring minimum, and so is no barrier from that side.", "centre": "Si2", "centre's_charge": 1.66, "centre's_neighbours": [{"atoms": "Si2–Si5", "group": "SiH₃, which leaves", "length_ang": 4.095, "bond_order": 0, "charge": -0.23}, {"atoms": "Si2–F1", "group": "F", "length_ang": 1.611, "bond_order": 0.64, "charge": -0.58, "hydrogen_bonds_accepted": 0, "angle_from_the_leaving_atom": 168}, {"atoms": "Si2–F3", "group": "F", "length_ang": 1.604, "bond_order": 0.64, "charge": -0.57, "hydrogen_bonds_accepted": 0, "angle_from_the_leaving_atom": 66}, {"atoms": "Si2–Si4", "group": "SiH₃", "length_ang": 2.325, "bond_order": 0.94, "charge": 0.35, "angle_from_the_leaving_atom": 67}, {"atoms": "Si2–F6", "group": "F", "length_ang": 1.615, "bond_order": 0.62, "charge": -0.59, "hydrogen_bonds_accepted": 0, "angle_from_the_leaving_atom": 88}], "other_changing_bonds": [{"atoms": "Si5–H25", "length_ang": 2.221, "bond_order": 0.23}, {"atoms": "O7–H21", "length_ang": 1.205, "bond_order": 0.42}, {"atoms": "O9–H21", "length_ang": 1.216, "bond_order": 0.42}, {"atoms": "O9–H25", "length_ang": 1.033, "bond_order": 0.65}]}, {"point": "the products' complex", "molecules": "Si₂H₄OF₃⁻ + SiH₄ + H₃O⁺ + 4 H₂O", "free_energy_at_25_C_kJ_per_mol": {"ωB97M-V": -114.8, "PBE0-D3(BJ)": -86.9, "r²SCAN-D4": -106.6, "LC-ωPBE-D3(BJ)": -100.9, "ωB97M-V in C-PCM": -100.6}, "energy_without_thermal_terms_by_ωB97M-V_kJ_per_mol": -175.4, "centre": "Si2", "centre's_charge": 1.65, "centre's_neighbours": [{"atoms": "Si2–Si5", "group": "SiH₄, which leaves", "length_ang": 4.2, "bond_order": 0, "charge": 0.57}, {"atoms": "Si2–F1", "group": "F", "length_ang": 1.725, "bond_order": 0.48, "charge": -0.66, "hydrogen_bonds_accepted": 0}, {"atoms": "Si2–F3", "group": "F", "length_ang": 1.649, "bond_order": 0.59, "charge": -0.61, "hydrogen_bonds_accepted": 0}, {"atoms": "Si2–Si4", "group": "SiH₃", "length_ang": 2.349, "bond_order": 0.89, "charge": 0.26}, {"atoms": "Si2–F6", "group": "F", "length_ang": 1.746, "bond_order": 0.45, "charge": -0.63, "hydrogen_bonds_accepted": 1}, {"atoms": "Si2–O12", "group": "OH", "length_ang": 1.676, "bond_order": 0.68, "charge": -0.85, "hydrogen_bonds_accepted": 1}]}], "barrier": {"at_25_C_kJ_per_mol": {"ωB97M-V": 73.7, "PBE0-D3(BJ)": 86.2, "r²SCAN-D4": 75.5, "LC-ωPBE-D3(BJ)": 97.8, "ωB97M-V in C-PCM": 88.0}, "range_over_the_methods_kJ_per_mol": 24.1, "that_range_as_percent_of_ωB97M-V's_barrier": 33, "by_ωB97M-V_it_runs": "from the separate reactants to saddle 2", "its_parts_by_ωB97M-V_kJ_per_mol": {"energy_in_a_vacuum": 45.1, "the_continuum": -36.3, "zero_point_energy": 9.0, "thermal_enthalpy": 0.0, "minus_T_times_entropy": 55.9}, "the_same_rise_by_the_structures'_B3LYP-D4_kJ_per_mol": 106.4}, "rates": [{"celsius": 25, "barrier_by_ωB97M-V_kJ_per_mol": 73.7, "log10_of_the_rate_per_second_with_1_mol_per_L_of_etchant": {"ωB97M-V": -0.1, "PBE0-D3(BJ)": -2.3, "r²SCAN-D4": -0.4, "LC-ωPBE-D3(BJ)": -4.3, "ωB97M-V in C-PCM": -2.6}, "log10_of_the_dilute_rate_constant_from_the_separate_reactants_by_ωB97M-V_L_per_mol_s": -0.1}, {"celsius": 80, "barrier_by_ωB97M-V_kJ_per_mol": 84.1, "log10_of_the_rate_per_second_with_1_mol_per_L_of_etchant": {"ωB97M-V": 0.4, "PBE0-D3(BJ)": -1.4, "r²SCAN-D4": 0.2, "LC-ωPBE-D3(BJ)": -3.1, "ωB97M-V in C-PCM": -1.7}}], "another_path": {"mechanism": "associative: the centre takes a new group, and the bond breaks afterwards", "points": ["the reactants' complex", "saddle 1", "intermediate 1", {"point": "saddle 4", "what": "Between the two ends of its descents, Si2–Si5 breaks and H22 moves from O10 to Si5.", "unstable_mode_per_cm": "90i", "that_mode_mostly_changes": ["Si2–Si5", "Si5–H22"], "free_energy_at_25_C_kJ_per_mol": {"ωB97M-V": 77.1, "PBE0-D3(BJ)": 84.4, "r²SCAN-D4": 74.3, "LC-ωPBE-D3(BJ)": 96.2, "ωB97M-V in C-PCM": 91.4}, "energy_without_thermal_terms_by_ωB97M-V_kJ_per_mol": 21.0, "centre": "Si2", "centre's_charge": 1.56, "centre's_neighbours": [{"atoms": "Si2–Si5", "group": "SiH₃, which leaves", "length_ang": 3.101, "bond_order": 0.27, "charge": -0.17}, {"atoms": "Si2–F1", "group": "F", "length_ang": 1.615, "bond_order": 0.62, "charge": -0.58, "hydrogen_bonds_accepted": 0, "angle_from_the_leaving_atom": 86}, {"atoms": "Si2–F3", "group": "F", "length_ang": 1.643, "bond_order": 0.58, "charge": -0.61, "hydrogen_bonds_accepted": 0, "angle_from_the_leaving_atom": 172}, {"atoms": "Si2–Si4", "group": "SiH₃", "length_ang": 2.328, "bond_order": 0.94, "charge": 0.34, "angle_from_the_leaving_atom": 80}, {"atoms": "Si2–F6", "group": "F", "length_ang": 1.619, "bond_order": 0.62, "charge": -0.58, "hydrogen_bonds_accepted": 0, "angle_from_the_leaving_atom": 74}], "other_changing_bonds": [{"atoms": "Si5–H22", "length_ang": 2.361, "bond_order": 0.11}]}, "the products' complex"], "barrier_at_25_C_kJ_per_mol": {"ωB97M-V": 77.1, "PBE0-D3(BJ)": 84.4, "r²SCAN-D4": 74.3, "LC-ωPBE-D3(BJ)": 96.2, "ωB97M-V in C-PCM": 91.4}}, "net_reaction": {"about": "That bond's reaction with the neutral reagent, between separate molecules in the continuum with no explicit water, each at 1 mol/L but for water, which is pure. Against eight measured equilibria, ωB97M-V's net reactions are 28 kJ/mol (109%) too favourable for the four in which HF replaces a borate's OH, and 6 (47%) off on average for the rest. Against the NBS tables (Wagman et al., J. Phys. Chem. Ref. Data 11, Suppl. 2, 1982), ωB97M-V in SMD hydrates a lone HF 14 kJ/mol (43%) too weakly, and a water 4 kJ/mol (16%) too strongly, which by itself makes the side with HF too high.", "smiles": "F + F[Si](F)([SiH3])[SiH3] >> F[Si](F)(F)[SiH3] + [SiH4]", "free_energy_at_25_C_kJ_per_mol": {"ωB97M-V": -158.3, "PBE0-D3(BJ)": -135.7, "r²SCAN-D4": -154.2, "LC-ωPBE-D3(BJ)": -142.3, "CCSD(T)": -155.2, "ωB97M-V in C-PCM": -159.9}, "energy_without_thermal_terms_by_ωB97M-V_kJ_per_mol": -152.3}, "other_saddles_or_held_points": {"about": "These are the structures' own B3LYP-D4 energies, with no thermal terms, above the reactants' complex. None is on the paths above.", "list": [{"between": ["the reactants' complex", "an adduct"], "is_a_saddle": true, "energy_kJ_per_mol": 38.0, "changing_bonds_ang": ["Si–F 2.40", "Si–O 1.96", "F–H 1.31", "O–H 1.08"]}, {"between": ["the products' complex", "an intermediate with the bond broken and a new group on the centre"], "is_a_saddle": true, "energy_kJ_per_mol": 64.0, "changing_bonds_ang": ["Si–H 2.05", "O–H 1.10", "O–H 1.24", "O–H 1.19"]}, {"between": ["an intermediate with the bond broken and a new group on the centre", "an adduct"], "is_a_saddle": true, "energy_kJ_per_mol": 74.6, "changing_bonds_ang": ["Si–Si 3.16"]}]}, "starts_in_the_search": 7720, "doubts": ["Some of these results are doubtful; see the notes after them."], "series": ["Si–SiH₃, with F or SiH₃ on the centre, in which what changes is the number of SiH₃ groups on the centre", "Si(SiH₃)–SiH₃, with H or F on the centre, in which what changes is the number of F groups on the centre", "Si(SiH₃)–SiH₃, with OH or F on the centre, in which what changes is the number of F groups on the centre", "MF₂ with two M′H₃ groups, one of which leaves, in which what changes is the elements M and M′", "Si(SiH₃)F₂–SiH₃ with each etchant"], "structures_ang": {"the separate cluster": ["F 0.910 0.989 1.767", "Si 0.670 0.075 0.439", "F 2.112 -0.649 0.212", "Si 0.292 1.518 -1.384", "Si -0.909 -1.588 0.980", "H 1.452 2.432 -1.536", "H -0.944 2.298 -1.127", "H 0.124 0.700 -2.611", "H -2.196 -0.929 1.316", "H -0.420 -2.374 2.141", "H -1.090 -2.474 -0.197"], "the reactants' complex": ["F 1.858 1.591 -1.520", "Si 2.212 0.001 -1.390", "F 3.803 0.057 -1.840", "Si 1.188 -1.282 -3.068", "Si 2.276 -0.661 0.860", "F -0.168 -0.080 -0.779", "O -1.174 3.511 -0.010", "O -1.422 1.147 0.976", "O -1.097 2.009 -2.290", "O -1.030 -2.210 2.831", "O -0.780 0.422 3.325", "O -1.259 -2.355 0.104", "H 2.184 -1.676 -4.102", "H 0.102 -0.520 -3.733", "H 0.630 -2.520 -2.471", "H 1.654 0.381 1.713", "H 3.684 -0.852 1.304", "H 1.555 -1.944 1.035", "H -0.869 0.615 0.292", "H -0.317 3.942 0.130", "H -1.129 3.114 -0.919", "H -1.113 0.922 1.936", "H -1.295 2.131 0.742", "H -1.989 1.797 -2.603", "H -0.782 1.192 -1.841", "H -1.837 -2.584 3.215", "H -1.151 -2.282 1.849", "H -0.846 -0.567 3.212", "H 0.154 0.597 3.525", "H -2.180 -2.360 -0.200", "H -0.866 -1.537 -0.284"], "saddle 1": ["F 1.802 1.606 -1.488", "Si 2.159 0.015 -1.368", "F 3.755 0.105 -1.819", "Si 1.194 -1.276 -3.071", "Si 2.278 -0.671 0.871", "F -0.140 -0.084 -0.785", "O -1.139 3.510 -0.021", "O -1.402 1.152 0.971", "O -1.131 1.996 -2.297", "O -1.045 -2.204 2.832", "O -0.777 0.427 3.320", "O -1.257 -2.356 0.102", "H 2.210 -1.650 -4.092", "H 0.103 -0.531 -3.748", "H 0.645 -2.527 -2.490", "H 1.677 0.363 1.749", "H 3.694 -0.871 1.284", "H 1.556 -1.953 1.053", "H -0.850 0.617 0.293", "H -0.269 3.922 0.100", "H -1.119 3.110 -0.929", "H -1.099 0.924 1.934", "H -1.269 2.135 0.736", "H -2.032 1.779 -2.581", "H -0.800 1.184 -1.852", "H -1.855 -2.574 3.213", "H -1.161 -2.277 1.850", "H -0.853 -0.562 3.210", "H 0.158 0.593 3.520", "H -2.174 -2.359 -0.210", "H -0.857 -1.542 -0.286"], "intermediate 1": ["F 1.895 0.938 0.940", "Si 1.679 0.346 -0.709", "F 1.334 -0.232 -2.368", "Si 1.763 -1.907 -0.025", "Si 3.526 1.533 -1.552", "F 0.222 1.150 -0.754", "O -2.513 1.640 -0.402", "O -1.644 -1.645 1.597", "O -2.416 1.950 2.285", "O -1.118 -1.327 -2.751", "O -0.158 0.404 2.632", "O -2.579 -0.886 -0.668", "H 1.810 -2.099 1.450", "H 0.613 -2.691 -0.551", "H 2.999 -2.522 -0.591", "H 4.244 2.347 -0.533", "H 4.511 0.582 -2.141", "H 3.097 2.449 -2.646", "H -0.986 -2.272 -2.925", "H -2.605 0.149 -0.571", "H -2.531 1.809 0.579", "H -2.264 2.863 2.572", "H -1.052 -0.952 1.987", "H 0.183 0.265 3.529", "H -1.574 1.472 2.479", "H -1.968 -1.099 -1.461", "H -0.213 -0.951 -2.656", "H 0.623 0.635 2.081", "H -1.578 1.764 -0.644", "H -2.158 -1.240 0.198", "H -1.140 -2.473 1.619"], "saddle 2": ["F 2.510 -1.840 -0.830", "Si 1.368 -0.829 -1.408", "F 0.986 -1.601 -2.774", "Si 2.414 1.222 -1.676", "Si -0.938 1.432 -2.546", "F 0.181 -1.130 -0.372", "O 1.780 0.587 1.293", "O 1.496 -1.788 2.595", "O -2.362 -0.404 1.299", "O -1.150 -2.238 2.552", "O -0.782 1.666 1.065", "O -2.679 -1.125 -1.157", "H 2.603 1.411 -3.137", "H 1.630 2.342 -1.122", "H 3.755 1.170 -1.034", "H -1.195 2.499 -1.474", "H -0.179 2.329 -3.509", "H -2.303 1.534 -3.218", "H -2.501 -0.728 0.336", "H 0.907 1.041 1.282", "H -1.970 -0.622 -1.624", "H -0.164 -2.083 2.586", "H 1.641 -0.926 2.128", "H -1.763 0.411 1.249", "H -2.447 -2.059 -1.288", "H -1.856 -1.147 1.825", "H -1.440 -2.305 3.475", "H -1.018 2.431 1.615", "H -0.881 1.971 0.137", "H 2.399 1.226 1.675", "H 1.957 -2.447 2.055"], "intermediate 2": ["F 0.521 1.240 -0.071", "Si 0.446 1.469 1.515", "F -0.092 2.977 1.684", "Si -0.627 -0.127 2.821", "Si -3.228 1.547 1.048", "F 1.993 1.646 1.948", "O 1.609 -1.161 -2.643", "O 3.455 -0.162 -0.783", "O -1.833 -0.532 -1.085", "O -0.359 0.674 -3.141", "O 1.731 -1.218 1.078", "O 0.189 -2.106 -0.773", "H -1.121 -1.237 1.986", "H 0.381 -0.640 3.790", "H -1.721 0.513 3.586", "H -4.081 2.363 0.079", "H -4.365 0.798 1.733", "H -3.030 2.624 2.101", "H -2.106 0.108 -0.348", "H 0.774 -1.796 -1.583", "H 2.311 -0.727 -2.107", "H 3.529 0.802 -0.701", "H 4.369 -0.477 -0.871", "H -2.648 -0.996 -1.335", "H -0.981 0.303 -2.474", "H 0.995 -0.436 -2.926", "H -0.814 0.588 -3.992", "H 2.138 -1.823 1.718", "H 2.465 -0.875 0.513", "H 0.740 -1.827 0.041", "H -0.641 -1.511 -0.808"], "saddle 3": ["F -3.053 2.637 -0.471", "Si -1.560 2.458 0.105", "F -0.606 2.485 -1.184", "Si -1.344 0.747 1.664", "Si 2.350 1.534 0.896", "F -1.290 3.900 0.781", "O 1.103 -2.526 -0.121", "O -2.044 -0.036 -1.162", "O 1.888 -0.662 -1.451", "O -1.534 -2.593 -0.332", "O 1.935 -1.853 2.336", "O -0.129 0.127 -3.126", "H -0.276 -0.178 1.246", "H -2.650 0.052 1.758", "H -1.022 1.358 2.976", "H 3.399 2.613 1.138", "H 1.128 2.363 1.281", "H 2.499 0.844 2.259", "H -0.012 1.023 -3.484", "H 1.361 -2.306 0.821", "H 1.472 -1.599 -0.798", "H -1.790 -1.677 -0.606", "H -2.933 0.066 -1.535", "H 1.170 -0.343 -2.057", "H 2.071 0.100 -0.776", "H 0.099 -2.562 -0.154", "H -1.979 -2.739 0.518", "H 1.249 -1.927 3.018", "H 2.136 -0.897 2.290", "H -0.209 -0.449 -3.903", "H -1.428 0.041 -1.929"], "the products' complex": ["F -0.632 0.198 3.151", "Si -0.292 1.335 1.899", "F 0.483 2.300 2.989", "Si -2.599 1.621 1.562", "Si -1.515 -1.582 -0.865", "F 0.086 2.504 0.659", "O 2.744 -2.337 -0.548", "O -0.720 2.613 -1.933", "O 0.866 0.719 -3.005", "O 1.270 -2.347 1.808", "O 2.219 0.164 -0.909", "O 0.693 0.235 1.106", "H -3.158 2.444 2.675", "H -3.326 0.322 1.585", "H -2.953 2.310 0.291", "H -1.710 -0.120 -1.004", "H -0.180 -1.964 -1.379", "H -2.560 -2.286 -1.652", "H 1.410 1.135 -3.692", "H 2.334 -2.924 -1.201", "H 2.224 -2.466 0.281", "H -1.656 2.360 -1.938", "H 0.249 1.431 -2.683", "H 2.456 -0.830 -0.876", "H -0.462 2.586 -0.986", "H 1.777 -2.495 2.622", "H 0.509 -2.947 1.872", "H 1.697 0.361 -1.777", "H -1.636 -1.974 0.559", "H 1.575 0.295 -0.112", "H 0.807 -0.660 1.502"], "saddle 4": ["F 0.738 0.259 0.877", "Si 1.121 1.797 0.571", "F 2.571 1.807 1.343", "Si 1.638 2.652 -1.532", "Si -1.738 2.066 -0.600", "F 0.313 2.747 1.604", "O -1.292 -1.958 2.469", "O 2.123 -2.832 0.043", "O 2.174 -0.813 -1.737", "O -0.342 -0.759 -1.736", "O -0.668 -2.615 -0.026", "O -1.961 0.653 2.923", "H 3.109 2.804 -1.719", "H 1.011 3.996 -1.587", "H 1.086 1.791 -2.598", "H -2.718 1.661 -1.685", "H -1.796 3.568 -0.753", "H -2.648 1.907 0.606", "H -2.752 0.751 3.475", "H -1.570 -1.020 2.625", "H -0.959 -2.357 0.898", "H -0.626 0.123 -1.349", "H 2.437 -3.707 -0.230", "H 2.307 -1.593 -1.132", "H 2.582 -1.055 -2.583", "H -2.003 -2.501 2.841", "H 0.706 -0.751 -1.815", "H -0.558 -1.490 -1.036", "H -1.242 -3.346 -0.304", "H -2.182 1.113 2.091", "H 1.141 -2.900 0.055"]}, "notes_on_the_results": {"doubts": ["The structures' own method gives a barrier 33 kJ/mol higher, so ωB97M-V's own saddle may lie elsewhere."]}, "run_times": ["search by a learned potential (OrbMol-v2) plus a model of solvation (31 atoms): 727 s on 32 vCPUs (AMD EPYC).", "convergence of saddles, with the descents to their ends, by B3LYP-D4 in C-PCM water, in PySCF, 7 runs (31 atoms): 480 to 1,629 s each on 16 vCPUs (AMD EPYC, Intel Xeon).", "relaxation of the lowest candidates by B3LYP-D4 in C-PCM water, in PySCF, 4 runs (31 atoms): 236 to 772 s each on 16 vCPUs (AMD EPYC, Intel Xeon).", "vibrations by B3LYP-D4 in C-PCM water, in PySCF, 8 runs (31 atoms): 690 to 1,441 s each on 32 vCPUs (AMD EPYC).", "def2-TZVPD single points in PySCF, in four functionals in SMD water, and in ωB97M-V also in C-PCM and a vacuum, 10 runs (31 atoms): 473 to 902 s each on 8 vCPUs (AMD EPYC, Intel Xeon).", "search by a learned potential (OrbMol-v2) plus a model of solvation, 2 runs (11 to 20 atoms): 17 to 680 s each on 16 vCPUs (AMD EPYC, Intel Xeon).", "relaxation of the lowest candidates by B3LYP-D4 in C-PCM water, in PySCF, 5 runs (2 to 20 atoms): 12 to 271 s each on 4 vCPUs (AMD EPYC, Intel Xeon).", "vibrations by B3LYP-D4 in C-PCM water, in PySCF, 4 runs (2 to 11 atoms): 7 to 132 s each on 4 vCPUs (AMD EPYC, Intel Xeon).", "vibrations by B3LYP-D4 in C-PCM water, in PySCF (20 atoms): 299 s on 16 vCPUs (Intel Xeon).", "search by a learned potential (OrbMol-v2) plus a model of solvation, 3 runs (2 to 8 atoms): 11 to 22 s each on 4 vCPUs (AMD EPYC).", "def2-TZVPD single points in PySCF, in four functionals in SMD water, and in ωB97M-V also in C-PCM and a vacuum, 5 runs (2 to 20 atoms): 11 to 288 s each on 4 vCPUs (AMD EPYC)."]}